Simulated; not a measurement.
{"material": "amorphous P₂O₅ on 4H-SiC", "family": "amorphous insulators on GaN and silicon carbide", "design": {"channel": "4H-SiC", "host": "P", "guest": null, "share": 0.3, "nitrogen": 0}, "what": "one cell of amorphous P₂O₅", "formula": "O80P32", "method": "Quenched from the melt with the learned potential PET-MAD, which also gave the vibrations, and relaxed with its cell in r²SCAN (our DFT code). The gap with vibrations is from one snapshot, so its difference from the gap at rest is noisy. A gap is at Γ. It passes over one filled level for every 20 anions, and up to as many empty ones that are spread over fewer than ten atoms. The optical permittivity is from r²SCAN in VASP.", "check_against_measurements": {"summary": "Barriers for holes were compared with 18 photoemission values from three groups, mostly of simple oxides on GaN. A change of insulator within one group's values was 0.63 eV off, against 1.03 eV for predicting no change, but among the metal oxides alone it was hardly better than predicting no change. Barriers for electrons failed the same check (1.6 eV off, no better than no change), and oxynitrides, the interface's own dipole and the other properties are unchecked.", "properties": {"barrier for holes": {"bar": "missed, with an error in a change of 0.63 eV, where 0.5 was allowed and predicting no change gives 1.03", "least_change_taken_as_resolved": "0.65 eV"}}, "failed": {"barrier for electrons": "an error in a change of 1.63 eV, against a bar of 0.50 and 1.60 for predicting no change"}}, "known_limit": "Against 12 measured cases on GaN and SiC, ten of this method's conduction edges were within about 0.8 eV, as often high as low. MgO's was about 3 eV too low, and that of an oxide of Al and Ti 1.5 eV too high. So a change in the barrier for electrons between insulators was no better than predicting none.", "caveats": ["By our own rule, a cell is partly crystallised if its cations' strongest Bragg peak is over half a perfect crystal's. Glassy ones have 0.15 to 0.4 of it, and some lie between.", "The hybrid's gaps of these glasses can miss those of real films by about 2 eV either way. Silica's is 9.9 eV against a measured 8.9 (Afanas'ev and Stesmans, 2000), and MgO's barriers on GaN are 2.3 eV for holes and 0.1 for electrons, against a measured 1.2 and 2.8 (Supardan and colleagues, 2019)."], "quench_ps": 14.7, "partly_crystallised": false, "density_g_cm3": 2.04, "optical_permittivity_zz": 2.059, "gap_ev": {"r2scan": 5.575, "hse06": 6.77, "dielectric_dependent_pbe0": 10.143, "dielectric_dependent_pbe0_with_vibrations": 9.367}, "cations": {"P": {"anions_around": 4.031, "median_bond_angstrom": 1.583}}, "largest_force_left_ev_angstrom": 0.042, "structure_from_learned_potential": {"lattice_angstrom": [[12.28, 0.0, 0.0], [0.0, 12.28, 0.0], [0.0, 0.0, 12.28]], "sites_fractional": [["P", 0.5087, 0.1506, 0.0539], ["O", 0.6836, 0.5494, 0.8359], ["O", 0.0696, 0.749, 0.1677], ["O", 0.0721, 0.0088, 0.506], ["O", 0.7092, 0.9273, 0.4436], ["P", 0.0561, 0.3142, 0.3068], ["P", 0.656, 0.3147, 0.6951], ["O", 0.111, 0.028, 0.0371], ["O", 0.7075, 0.3313, 0.1725], ["O", 0.6657, 0.9073, 0.1467], ["O", 0.8544, 0.2337, 0.5513], ["P", 0.9027, 0.0271, 0.2976], ["O", 0.9868, 0.2516, 0.3954], ["O", 0.1879, 0.5715, 0.1739], ["O", 0.6784, 0.1126, 0.2432], ["O", 0.0158, 0.5554, 0.8682], ["O", 0.2072, 0.7379, 0.3004], ["O", 0.2957, 0.8873, 0.0302], ["O", 0.5473, 0.6025, 0.3207], ["P", 0.1222, 0.014, 0.6278], ["O", 0.0931, 0.8057, 0.4633], ["O", 0.4893, 0.093, 0.3506], ["P", 0.5109, 0.9353, 0.6384], ["P", 0.5642, 0.8506, 0.093], ["O", 0.0414, 0.6185, 0.3163], ["O", 0.6462, 0.7384, 0.5158], ["O", 0.1384, 0.9549, 0.3204], ["O", 0.2945, 0.0118, 0.1997], ["O", 0.8569, 0.7468, 0.5416], ["O", 0.5781, 0.2872, 0.3345], ["P", 0.343, 0.0069, 0.6933], ["P", 0.4912, 0.1986, 0.2972], ["O", 0.1731, 0.2546, 0.3082], ["O", 0.8498, 0.2131, 0.9504], ["O", 0.0453, 0.7337, 0.7743], ["P", 0.5272, 0.7097, 0.2778], ["P", 0.2703, 0.2261, 0.3892], ["O", 0.0791, 0.1032, 0.6903], ["O", 0.3077, 0.0488, 0.7972], ["O", 0.8933, 0.4864, 0.3635], ["O", 0.9325, 0.033, 0.9277], ["O", 0.4486, 0.0523, 0.6296], ["P", 0.8677, 0.215, 0.4364], ["P", 0.0615, 0.9109, 0.4221], ["O", 0.5681, 0.8124, 0.3442], ["O", 0.3384, 0.7108, 0.4663], ["P", 0.7586, 0.6833, 0.5522], ["P", 0.7797, 0.6099, 0.7792], ["P", 0.6217, 0.8503, 0.4559], ["O", 0.5643, 0.7378, 0.1586], ["O", 0.4645, 0.9153, 0.1517], ["P", 0.2587, 0.9881, 0.3156], ["O", 0.7541, 0.5714, 0.487], ["O", 0.0827, 0.7102, 0.9739], ["P", 0.7759, 0.5461, 0.3628], ["P", 0.0189, 0.8594, 0.7634], ["P", 0.0318, 0.9672, 0.9757], ["O", 0.271, 0.0918, 0.3834], ["P", 0.816, 0.0843, 0.945], ["O", 0.8575, 0.0926, 0.4002], ["O", 0.4841, 0.2068, 0.1703], ["O", 0.5923, 0.3695, 0.8026], ["O", 0.3227, 0.8931, 0.3678], ["O", 0.9297, 0.3764, 0.8724], ["O", 0.5117, 0.2299, 0.9675], ["O", 0.3752, 0.2613, 0.3245], ["O", 0.7223, 0.6419, 0.6683], ["O", 0.9502, 0.9226, 0.3649], ["O", 0.8302, 0.6961, 0.8411], ["O", 0.3973, 0.8864, 0.6867], ["O", 0.7708, 0.6382, 0.2895], ["O", 0.2496, 0.0088, 0.6007], ["O", 0.2579, 0.2604, 0.5007], ["O", 0.9841, 0.0883, 0.2372], ["P", 0.8203, 0.312, 0.8781], ["O", 0.5137, 0.8907, 0.516], ["O", 0.8976, 0.6761, 0.073], ["O", 0.3991, 0.7368, 0.266], ["O", 0.6062, 0.2103, 0.6711], ["O", 0.6867, 0.4039, 0.6227], ["O", 0.8114, 0.9701, 0.2361], ["O", 0.7396, 0.3847, 0.9417], ["O", 0.0111, 0.3285, 0.1994], ["O", 0.7858, 0.2721, 0.3561], ["O", 0.7776, 0.2825, 0.7677], ["O", 0.8628, 0.5161, 0.7403], ["O", 0.7976, 0.0597, 0.0689], ["O", 0.0846, 0.4252, 0.3702], ["O", 0.0483, 0.4235, 0.706], ["O", 0.5563, 0.4779, 0.9804], ["P", 0.1313, 0.6561, 0.2329], ["P", 0.0107, 0.5263, 0.4034], ["O", 0.6019, 0.0692, 0.0666], ["O", 0.0767, 0.909, 0.8698], ["O", 0.6963, 0.4467, 0.3471], ["O", 0.2126, 0.6246, 0.8371], ["P", 0.6298, 0.446, 0.8951], ["O", 0.018, 0.5617, 0.5148], ["P", 0.3167, 0.758, 0.3613], ["P", 0.9933, 0.7429, 0.0612], ["P", 0.3607, 0.9636, 0.0911], ["P", 0.1014, 0.6528, 0.8594], ["O", 0.9086, 0.8922, 0.7412], ["O", 0.6118, 0.9209, 0.6966], ["O", 0.3995, 0.073, 0.0414], ["O", 0.9727, 0.8686, 0.0398], ["P", 0.6937, 0.331, 0.2893], ["O", 0.7343, 0.0585, 0.8651], ["O", 0.1075, 0.8937, 0.6743], ["P", 0.7075, 0.0317, 0.1603], ["P", 0.9732, 0.4658, 0.785], ["O", 0.5564, 0.8399, 0.9766]]}, "structure_after_r2scan": {"lattice_angstrom": [[12.007, -0.231, -0.471], [-0.231, 12.206, 0.142], [-0.471, 0.142, 12.636]], "sites_fractional": [["P", 0.4913, 0.1545, 0.0484], ["O", 0.67, 0.5349, 0.8135], ["O", 0.0602, 0.7457, 0.1563], ["O", 0.0883, 0.0134, 0.5194], ["O", 0.7197, 0.944, 0.459], ["P", 0.073, 0.3317, 0.3156], ["P", 0.6371, 0.3135, 0.6735], ["O", 0.0536, 0.0129, 0.0438], ["O", 0.6923, 0.3746, 0.159], ["O", 0.6526, 0.9174, 0.1584], ["O", 0.8389, 0.2717, 0.5166], ["P", 0.9062, 0.0454, 0.3015], ["O", 0.0021, 0.266, 0.3987], ["O", 0.1992, 0.5866, 0.1879], ["O", 0.688, 0.135, 0.2233], ["O", 0.0251, 0.5424, 0.8628], ["O", 0.2002, 0.7622, 0.2977], ["O", 0.2575, 0.8942, 0.0524], ["O", 0.5559, 0.6157, 0.3388], ["P", 0.1419, 0.0079, 0.6404], ["O", 0.0958, 0.8137, 0.4657], ["O", 0.4995, 0.0953, 0.3251], ["P", 0.5268, 0.8914, 0.6572], ["P", 0.5443, 0.8574, 0.1067], ["O", 0.045, 0.6229, 0.3118], ["O", 0.6634, 0.743, 0.5104], ["O", 0.1419, 0.972, 0.3363], ["O", 0.2859, 0.0237, 0.2102], ["O", 0.8787, 0.7419, 0.5549], ["O", 0.5967, 0.2915, 0.3211], ["P", 0.3604, 0.9529, 0.7152], ["P", 0.502, 0.2058, 0.2798], ["O", 0.1877, 0.268, 0.32], ["O", 0.8436, 0.1949, 0.9296], ["O", 0.0332, 0.7289, 0.7771], ["P", 0.525, 0.7209, 0.2946], ["P", 0.2988, 0.2407, 0.3898], ["O", 0.1161, 0.1024, 0.6986], ["O", 0.3211, 0.9659, 0.819], ["O", 0.9124, 0.4948, 0.3913], ["O", 0.881, 0.9966, 0.9105], ["O", 0.4763, 0.009, 0.6812], ["P", 0.8726, 0.2394, 0.4154], ["P", 0.0672, 0.9228, 0.4311], ["O", 0.5688, 0.8291, 0.3548], ["O", 0.3284, 0.7185, 0.4719], ["P", 0.7723, 0.6834, 0.5568], ["P", 0.7742, 0.6, 0.7764], ["P", 0.6329, 0.8603, 0.4658], ["O", 0.5512, 0.7467, 0.1765], ["O", 0.4465, 0.9191, 0.1601], ["P", 0.2657, 0.0022, 0.3265], ["O", 0.7632, 0.5725, 0.4931], ["O", 0.081, 0.7001, 0.9721], ["P", 0.7948, 0.5547, 0.3759], ["P", 0.0078, 0.8545, 0.7593], ["P", 0.9893, 0.9448, 0.9683], ["O", 0.2916, 0.1048, 0.3922], ["P", 0.7834, 0.0728, 0.9356], ["O", 0.8583, 0.1129, 0.3937], ["O", 0.4848, 0.222, 0.1563], ["O", 0.5768, 0.3499, 0.7815], ["O", 0.3327, 0.9048, 0.3742], ["O", 0.9297, 0.3608, 0.8604], ["O", 0.4874, 0.2252, 0.9557], ["O", 0.3912, 0.2683, 0.311], ["O", 0.7266, 0.6438, 0.6648], ["O", 0.9505, 0.9418, 0.375], ["O", 0.8263, 0.6798, 0.8487], ["O", 0.4057, 0.8362, 0.6813], ["O", 0.796, 0.6513, 0.3073], ["O", 0.2693, 0.986, 0.6202], ["O", 0.3118, 0.2807, 0.4961], ["O", 0.9927, 0.1069, 0.2489], ["P", 0.8135, 0.2975, 0.8589], ["O", 0.5284, 0.8885, 0.5306], ["O", 0.9048, 0.6263, 0.0631], ["O", 0.3938, 0.7403, 0.2831], ["O", 0.5848, 0.212, 0.6344], ["O", 0.6715, 0.4136, 0.6181], ["O", 0.8124, 0.9863, 0.2346], ["O", 0.7361, 0.3694, 0.9187], ["O", 0.0237, 0.3518, 0.2099], ["O", 0.8119, 0.2919, 0.3119], ["O", 0.765, 0.2709, 0.7497], ["O", 0.8556, 0.5087, 0.741], ["O", 0.7834, 0.0551, 0.0591], ["O", 0.1088, 0.4391, 0.3819], ["O", 0.0366, 0.421, 0.6983], ["O", 0.5488, 0.4556, 0.9527], ["P", 0.1318, 0.6665, 0.2327], ["P", 0.0385, 0.5405, 0.4118], ["O", 0.5828, 0.0709, 0.0662], ["O", 0.0526, 0.9073, 0.8706], ["O", 0.7125, 0.455, 0.3476], ["O", 0.2177, 0.641, 0.8423], ["P", 0.6194, 0.428, 0.8716], ["O", 0.0719, 0.5852, 0.5138], ["P", 0.3127, 0.77, 0.3688], ["P", 0.9851, 0.7151, 0.0496], ["P", 0.3368, 0.9702, 0.1046], ["P", 0.1021, 0.6518, 0.8603], ["O", 0.8971, 0.8839, 0.7207], ["O", 0.6275, 0.8531, 0.7129], ["O", 0.3756, 0.0778, 0.049], ["O", 0.9383, 0.8315, 0.015], ["P", 0.7024, 0.353, 0.2716], ["O", 0.6825, 0.0611, 0.8674], ["O", 0.1057, 0.8906, 0.6859], ["P", 0.703, 0.0419, 0.1552], ["P", 0.9706, 0.4572, 0.7798], ["O", 0.5299, 0.842, 0.994]]}, "run_times": ["r²SCAN and HSE06 on the channel's crystal in our DFT code (8 atoms): 8 s on 16 vCPUs (Intel Xeon).", "melt, quench and vibrations of the glass with PET-MAD, 6 runs (112 atoms): 2,227 to 4,585 s each on 4 vCPUs (AMD EPYC).", "r²SCAN relaxation of the glass in our DFT code, 6 runs (112 atoms): 419 to 1,302 s each on 16 vCPUs (AMD EPYC, Intel Xeon).", "levels of the glass in our DFT code, once with HSE06 and twice with dielectric-dependent PBE0, 6 runs (112 atoms): 231 to 445 s each on 16 vCPUs (AMD EPYC, Intel Xeon).", "melt and quench of the insulator on the channel with PET-MAD, 10 runs (285 atoms): 599 to 1,990 s each on 16 vCPUs (AMD EPYC, Intel Xeon).", "r²SCAN relaxation of the stack in our DFT code, 10 runs (381 atoms): 326 to 867 s each on 16 vCPUs (AMD EPYC, Intel Xeon)."]}